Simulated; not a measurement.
{"formula": "Pd2Be", "space_group": "I4/mmm", "property": "surface energy and work function", "of": {"face": "(1 0 1)", "termination": "half a plane of Be, with Pd at 0.95 Å beneath it as cut"}, "method": {"name": "r²SCAN on a slab", "program": "dft", "known_error": "In our r²SCAN tests, work functions were 0.2 eV too low on average and up to 0.7 (37 faces of 16 crystals), and five elements' mean surface energies within 21% of measurement; compounds' are untested."}, "notes": ["The surface stress is rough: in our test on one face of a metal, it went from 0.8 to 1.9 N/m with the mesh and the thickness.", "The cut leaves half of one plane on each side, and a face that ends in a whole plane can have very different values.", "The slab is bare and stoichiometric. A learned potential (PET-OMat) chose its cut and starting positions, from which r²SCAN relaxed it. A reconstruction may have been missed, and no other thickness was tried."], "caution": "The crystal's structure or ground state is in some doubt; see the notes after the results.", "structure": {"cell": {"a": 2.754, "c": 9.789}, "sites": [["Pd", "4e", 0, 0, 0.3563], ["Be", "2a", 0, 0, 0]], "relaxed_in": "r²SCAN", "starting_structure": "a calculated one from the Materials Project", "slab": {"atoms": 36, "thickness_A": 15.9, "surface_cell": {"a": 2.75, "b": 10.17, "gamma": 90.0}}}, "values": {"surface_energy_J_per_m2": 1.91, "work_function_eV": 4.55, "tensile_surface_stress_averaged_over_directions_N_per_m": 0.9, "outer_atoms_move_out_from_slab_middle_A": {"Be": -0.38}}, "ground_state": {"method": "r²SCAN", "program": "dft", "energy_above_hull_meV_per_atom": 0, "magnetic_order": "none"}, "notes_on_the_results": {"notes": ["The cut breaks 28.6 Pd–Be (2.40 Å), 28.6 Pd–Pd (2.75 to 2.85 Å) and 7.1 Be–Be (2.75 Å) bonds per nm², for the two new faces together.", "Another cut of this face gives 1.93 J/m².", "The remaining notes are on the crystal's structure and ground state.", "Learned potentials relaxed some other structures of this formula and put them higher, and DFT didn't calculate them, so one may still be lower."]}, "run_times": {"this_property": ["The learned potential PET-OMat, first guess at the structure, which DFT may not use (3 atoms): 8 s on 4 vCPUs (AMD EPYC).", "The learned potential PET-OMat, screening and relaxations of candidate slabs, 3 runs (at most 112 atoms): from 21 s (1 face) to 87 s (13 faces) on 16 vCPUs, summing to 2.1 min.", "r²SCAN relaxation in a fixed cell (9 atoms, 196 k-points, cell with vacuum, 3 steps): 16 s on 4 vCPUs (AMD EPYC).", "r²SCAN relaxation in a fixed cell, 3 runs (cell with vacuum): from 24 s (18 atoms, 98 k-points, 4 steps) to 53 s (36 atoms, 56 k-points, 3 steps) on 16 vCPUs (AMD EPYC), summing to 1.8 min.", "r²SCAN single point, 5 runs: from 20 s (9 atoms, 400 k-points, cell with vacuum) to 45 s (6 atoms, 3,000 k-points) on 4 vCPUs (AMD EPYC), summing to 3.0 min.", "r²SCAN single point, 3 runs (cell with vacuum): from 32 s (21 atoms, 180 k-points) to 68 s (36 atoms, 120 k-points) on 16 vCPUs (AMD EPYC), summing to 2.3 min.", "Together these used 1.9 vCPU-hours.", "These runs were for 4 cuts of its faces together."]}}